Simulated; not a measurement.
{"formula": "MgMnCl4", "space_group": "R-3m", "property": "relaxed structure and formation energy", "method": {"name": "r²SCAN+U+rVV10 (U = 1.7 eV on Mn)", "program": "dft", "known_error": "On oxides and halides with a U in our tests, it missed measured formation enthalpies by 0.03 eV per atom and volumes by 2% on average. Its competing phases and elements may have used any of our builds. Put on one zero, their energies agreed within 0.13 meV per atom in nine of ten, but about one magnetic run in fifty ended in another state."}, "notes": ["A learned potential took the relaxation's first steps, and DFT finished it. No distortion of lower symmetry was looked for, except any that an order of spins or orbitals brings, so the crystal may be unstable against one.", "The hull is built from a list of measured and predicted phases of these elements, in the same method. Most of those were relaxed by a learned potential and then loosely by DFT, which in a few left the potential's cell as it was.", "The energies of the metals with a U, and of O₂, F₂ and Cl₂, each have a shift that is fitted to measured formation enthalpies.", "A label such as Cl1 counts that element's sites, in the structure's order.", "Through its 6 Cl, Mg shares edges with 6 Mg. Through its 6 Cl, Mn shares edges with 6 Mn.", "The formation energy is relative to hcp Mg, Mn's fitted energy and Cl₂'s fitted energy.", "In our tests on five chlorides and bromides, the gap in r²SCAN with a U was up to 1.5 eV too narrow.", "r²SCAN+U+rVV10 can choose the wrong magnetic order, or give one to a crystal that really has none."], "caution": "Some of these results are doubtful; see the notes after them.", "values": {"formation_energy_eV_per_atom": -1.894, "energy_above_hull_meV_per_atom": 1, "band_gap_eV": 3.84, "gap_is_direct": false, "least_direct_gap_eV": 4.76, "density_g_per_cm3": 2.72, "volume_Å3_per_atom": 22.49, "magnetic_order": "ferromagnetic", "kind_of_order_is_decided_in_this_method": false, "net_moment_μB_per_formula_unit": 5.0, "dimensions_of_bonding": 2, "is_polar": false, "nearest_neighbours_Å": {"Mg–Cl": 2.51, "Mn–Cl": 2.54}, "neighbours": {"Mg": "6 Cl at 2.51 Å [MgCl₆ octahedron, angles 86 to 94°]", "Mn": "6 Cl at 2.54 Å [MnCl₆ octahedron]", "Cl1": "3 Mn at 2.54 Å", "Cl2": "3 Mg at 2.51 Å"}, "shortest_distances_of_other_pairs_Å": {"Mg–Mg": 3.66, "Mn–Mn": 3.66}, "lowest_mixture_of_other_formulas": [{"formula": "MgCl2", "space_group": "R-3m", "share_of_atoms": 0.5, "formation_energy_eV_per_atom": -2.155, "structure_is_from": "the Materials Project"}, {"formula": "MnCl2", "space_group": "R-3m", "share_of_atoms": 0.5, "formation_energy_eV_per_atom": -1.635, "structure_is_from": "the Materials Project"}], "energy_above_that_mixture_meV_per_atom": 1}, "structure": {"cell": {"a": 3.657, "c": 34.964}, "sites": [["Mg", "3a", 0, 0, 0], ["Mn", "3b", 0, 0, 0.5], ["Cl", "6c", 0, 0, 0.1264], ["Cl", "6c", 0, 0, 0.2946]], "relaxed_in": "r²SCAN+U+rVV10 (U = 1.7 eV on Mn)", "before_relaxation": {"source": "a calculated one, made by putting other elements into a structure from the Materials Project or the Crystallography Open Database and relaxing it with the learned potential PET-OMat", "space_group": "R-3m", "cell": {"a": 3.695, "c": 39.292}, "sites": [["Mg", "3a", 0, 0, 0], ["Mn", "3b", 0, 0, 0.5], ["Cl", "6c", 0, 0, 0.1312], ["Cl", "6c", 0, 0, 0.2986]]}}, "notes_on_the_results": {"notes": ["The strongest bonds, judged by their lengths, form layers, and the shortest contact between those is Cl–Cl at 3.72 Å.", "Another structure of this formula, one from Alexandria in space group P2/m, lies 1 meV per atom above the crystal, which counts as a tie, and has nearly the same volume.", "The magnetic order is undecided, since the lowest states are too close to rank with confidence.", "Occupations of the d shells' natural orbitals, out of 1 for each spin, with U = 1.7 eV on Mn: Mn, majority 1.00 × 5 and minority 0.10 × 2, 0.02 × 3.", "The band gap runs from the top of the valence bands at the zone-boundary point k = (0, 0, 1.5) in the majority spin to the bottom of the conduction bands at the zone-boundary point k = (0.5, 0, 0.5) in the other. The least direct gap within one spin lies at Γ. Here k is in the reciprocal axes of the conventional cell."]}, "run_times": {"relaxation_and_ground_state": ["r²SCAN+U+rVV10 single point, 9 runs (spin-polarised): from 3 s (6 atoms, 64 k-points, light settings) to 12 s (12 atoms, 49 k-points, light settings) on 4 vCPUs, summing to 58 s.", "r²SCAN+U+rVV10 single point, 4 runs (spin-polarised, light settings): from 6 s (12 atoms, 32 k-points) to 10 s (24 atoms, 16 k-points) on 16 vCPUs (AMD EPYC), summing to 32 s.", "r²SCAN+U+rVV10 relaxation, 3 runs (spin-polarised): from 7 s (6 atoms, 100 k-points, 2 steps) to 14 s (12 atoms, 169 k-points, 2 steps) on 4 vCPUs (Intel Xeon), summing to 31 s.", "r²SCAN+U+rVV10 relaxation, 2 runs (spin-polarised): 9 s (6 atoms, 338 k-points, 2 steps) and 44 s (24 atoms, 80 k-points, 4 steps) on 16 vCPUs.", "r²SCAN+U+rVV10 single point with band energies, 2 runs (6 atoms, 338 k-points, spin-polarised): 10 s (bands at 29 k-points) and 13 s (bands at 60 k-points) on 4 vCPUs.", "Together these used 30 vCPU-minutes."]}}